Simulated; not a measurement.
{"subject": "Segregation of Zr in place of Rh to the Σ5 (310)[001] symmetric tilt boundary of RhAl (CsCl type)", "series": ["Guests in place of Rh at the Σ5 (310)[001] symmetric tilt boundary of RhAl (CsCl type), in which the guest changes", "Zr in place of Rh at the grain boundaries of RhAl (CsCl type), in which the boundary changes"], "method": "Plane-wave PAW r²SCAN, at a cutoff of 450 eV, with no spin–orbit coupling, zero-point energy or entropy. The periodic cell has 156 sites and one guest for every 0.84 nm² of the boundary, 8.9 Å from its images. Its size is fixed, and its second boundary, whose atoms are held, is 12.7 Å away. The learned potential PET-MAD proposed forms at the boundary from 34 starts. r²SCAN relaxed 4 of those forms, mostly the likeliest to be lowest. The perfect crystal, in a cell of 128 sites, was searched likewise. Throughout, the perfect crystal included, the guest replaces one Rh atom. It may prefer another sort of site, which isn't compared here. A guest beside a vacancy wasn't tried, and a large one may lie lower there. Relaxations ran to 0.015 eV/Å, looser than the program's default, on 5 k-points with a Gaussian smearing of 0.25 eV. Each energy is a single point on 27 k-points, at a smearing of 0.15 eV, with a search for lower electronic states, extrapolated to no smearing. In those the program solves a few k-points and interpolates to the rest, which isn't its default, and the search's trials take a coarser mesh. The other cells' meshes are about as dense. The other methods are such single points on r²SCAN's lowest structures, scaled to their own volume of RhAl: PBEsol (360 eV, lengths × 0.9977) and RPBE (360 eV, lengths × 1.0142). Neighbours are an element's atoms up to 1.25 times as far as its nearest. A Bader charge is left out where the program warned that the basins are ill-defined. A segregation energy is a form's energy less that of the guest's lowest form in the perfect crystal, so a negative one means that the boundary binds it. Whether the guest would dissolve or precipitate isn't tested.", "known_errors": "In our tests on 6 cases in conducting compounds, twice the area moved the lowest segregation energy by 0.03 eV on average (3% of the mean size, and at most 0.05 eV), and the change in the work of separation by 0.02 eV on average (2% of the mean size, and at most 0.03 eV). Harder searches on other potentials found a form over 0.05 eV lower, in the bulk or at the boundary, in 1 of 20 random cases, and on the faces in 1 of 20. The wider cells were of NiAl, RuAl and TiN, the searches were in those, ZrN and TaN, and neither had a silicide or an antisite.", "lab_check": "Too few measurements could be compared to pass or fail our segregation energies in conducting compounds. Against the only one, a loosely measured free energy in NiAl, r²SCAN bound the guest too strongly, by 438% of the measured size.", "clean_boundary": {"method": "r²SCAN", "crystal": "CsCl type", "sigma": 5, "disorientation_deg": 36.87, "energy_J_m2": 1.503, "excess_volume_A": 0.47, "work_of_separation_J_m2": 3.5, "roomiest_hole_radius_A": 2.24, "roomiest_hole_radius_in_the_bulk_A": 1.67, "repeat_in_coincidence_cells": 1, "found_by": "A search of 1,000 trials on interatomic potentials, ranked by the learned PET-MAD, varied the grains' slide, the boundary's number of atoms and its repeat, at the crystal's composition. r²SCAN relaxed the lowest candidates, and this is the lowest of those that ended soundly, or the simplest that ties with it."}, "in_the_perfect_crystal": [{"form": "in place of Rh", "r²SCAN": {"site_without_the_guest": {"neighbours": "8 Al at a mean 2.58 Å and 6 Rh at a mean 2.98 Å", "Voronoi_volume_A3": 13.2}, "guest_to_neighbours_A": {"Al": [2.73, 2.73, 2.73, 2.73, 2.73, 2.73, 2.73, 2.73], "Rh": [2.95, 2.95, 2.96, 2.96, 2.97, 2.97]}, "guest_Voronoi_volume_A3": 14.9, "largest_move_of_the_host_A": 0.15, "guest_Bader_charge_e": 1.09}}], "at_the_boundary": [{"form": "in place of Rh, on the plane (the roomiest site)", "such_places_per_nm2": 3.56, "r²SCAN": {"site_without_the_guest": {"neighbours": "8 Al at a mean 2.66 Å and 6 Rh at a mean 3.14 Å", "Voronoi_volume_A3": 15.0}, "guest_off_that_site_A": 0.46, "guest_to_neighbours_A": {"Al": [2.8, 2.8, 2.8, 2.8, 2.95, 2.95, 2.95, 2.96], "Rh": [2.81, 2.81, 2.98, 2.98, 3.32, 3.32]}, "guest_Voronoi_volume_A3": 17.1, "largest_move_of_the_host_A": 0.28, "segregation_energy_eV": -2.74}}, {"form": "in place of Rh, 1.3 Å from the plane", "such_places_per_nm2": 7.13, "r²SCAN": {"site_without_the_guest": {"neighbours": "6 Al at a mean 2.56 Å and 5 Rh at a mean 2.87 Å", "Voronoi_volume_A3": 14.3}, "guest_off_that_site_A": 0.52, "guest_to_neighbours_A": {"Rh": [2.37, 2.92, 2.92, 2.94], "Al": [2.77, 2.77, 2.93, 2.93, 2.95, 2.95]}, "guest_Voronoi_volume_A3": 17.1, "largest_move_of_the_host_A": 0.32, "guest_Bader_charge_e": 1.46, "segregation_energy_eV": -2.42}}, {"form": "in place of Rh, 2.1 Å from the plane", "such_places_per_nm2": 7.13, "r²SCAN": {"site_without_the_guest": {"neighbours": "8 Al at a mean 2.61 Å and 5 Rh at a mean 2.98 Å", "Voronoi_volume_A3": 13.9}, "guest_off_that_site_A": 0.39, "guest_to_neighbours_A": {"Rh": [2.61, 2.98, 2.98, 3.21], "Al": [2.76, 2.76, 2.82, 2.82, 2.85, 2.85, 2.91, 2.91]}, "guest_Voronoi_volume_A3": 16.9, "largest_move_of_the_host_A": 0.37, "segregation_energy_eV": -1.49}}, {"form": "in place of Rh, 3.1 Å from the plane (the tightest site)", "such_places_per_nm2": 7.13, "r²SCAN": {"site_without_the_guest": {"neighbours": "8 Al at a mean 2.58 Å and 6 Rh at a mean 3.01 Å", "Voronoi_volume_A3": 13.3}, "guest_off_that_site_A": 0.31, "guest_to_neighbours_A": {"Rh": [2.64, 2.93, 2.93, 3.11, 3.12, 3.25], "Al": [2.73, 2.73, 2.75, 2.75, 2.8, 2.8, 2.88, 2.88]}, "guest_Voronoi_volume_A3": 15.5, "largest_move_of_the_host_A": 0.47, "segregation_energy_eV": -0.53}}], "lowest_form": {"segregation_energy_eV": {"r²SCAN": -2.74, "PBEsol": -2.56, "RPBE": -2.36}, "agreement": "The methods agree on the sign. In r²SCAN, PBEsol and RPBE the boundary binds the guest. They span 0.38 eV, or 14% of the largest."}, "cohesion": {"method": "The cell is parted at a weak cut, though not the weakest, by 13 Å of vacuum, with a dipole correction, and relaxed. The change in the work of separation is the guest's energy on the faces less that in its lowest form at the boundary (Rice and Wang's measure), so a positive one strengthens it and a negative one embrittles it. This is ideal brittle parting, with no plasticity, and it matters only as far as the guest gathers there. r²SCAN relaxed 3 of the potential's forms on the faces.", "lab_check": "Too few measurements could be compared to pass or fail our changes to cohesion in conducting compounds. r²SCAN had the right sign for 0 of 2 guests that mechanical tests find to strengthen NiAl's boundaries, or for 2 of 2 with the guest left where the cut finds it. No other compound was checked.", "with_the_guest_in_its_lowest_form_on_or_just_under_either_face": {"form": "0.6 Å beneath the outermost plane of a face that ends in Al, though open to the vacuum, with one Rh site left empty on the other face", "r²SCAN": {"site_without_the_guest": {"neighbours": "6 Al at a mean 2.50 Å and 4 Rh at a mean 2.96 Å"}, "guest_to_neighbours_A": {"Rh": [2.59, 2.59, 2.6, 2.6], "Al": [3.02, 3.08, 3.16]}, "largest_move_of_the_host_A": 0.13, "guest_Bader_charge_e": 1.51, "change_in_work_function_eV": -0.63, "segregation_energy_eV": -3.09}, "change_in_work_of_separation_eV_per_guest": {"r²SCAN": -0.35, "PBEsol": -0.37, "RPBE": -0.08}, "at_this_coverage": {"r²SCAN": {"J_m2": -0.07, "percent_of_the_clean_work": -1.9}}, "agreement": "The methods agree on the sign. In r²SCAN, PBEsol and RPBE it lowers the work of this parting, which may not be the easiest. They span 0.29 eV, or 78% of the largest."}, "with_the_guest_left_where_that_cut_finds_it": "the same form"}, "structure": {"about": "The lowest form at the boundary, relaxed in r²SCAN, in Å, from the guest outwards. The boundary is normal to z.", "cell": [[8.936, 0.0, 0.0], [0.0, 9.419, 0.0], [0.0, 0.0, 25.427]], "atoms": "Zr 0.00 0.00 0.00; Al -1.59 0.69 2.20; Al 1.59 0.69 2.20; Al 1.59 0.68 -2.20; Al -1.59 0.68 -2.20; Rh 0.00 2.47 -1.34; Rh 0.00 2.47 1.34; Al -1.49 -2.19 1.31; Al 1.49 -2.19 -1.31; Al 1.49 -2.19 1.31; Al -1.49 -2.19 -1.31; Rh 2.95 -0.45 0.00; Rh -2.95 -0.45 0.00; Rh 0.00 -1.20 3.09; Rh 0.00 -1.21 -3.09; Rh -2.97 2.55 1.30; Rh 2.97 2.55 1.30; Rh 2.97 2.55 -1.30; Rh -2.98 2.55 -1.30; Rh 0.00 1.57 4.09; Rh 0.00 1.57 -4.09; Rh -2.99 -1.23 3.10; Rh 3.00 -1.23 3.10; Rh 2.99 -1.23 -3.10; Rh -3.00 -1.23 -3.10; Al 1.44 4.34 0.00; Al -1.44 4.34 0.00; Rh 0.00 -4.07 2.08; Rh 0.00 -4.07 -2.08; Al 1.49 3.46 3.07; Al -1.49 3.46 3.07; Al 1.49 3.46 -3.07; Al -1.49 3.46 -3.07; Al 4.47 0.63 -1.92; Al -4.47 0.64 1.92; Al 4.47 -2.17 -1.30; Al -4.47 -2.17 1.30; Al -1.49 -0.32 4.98; Al 1.49 -0.32 4.98; Al 1.49 -0.32 -4.99; Al -1.49 -0.32 -4.99; Al -1.48 -3.16 3.98; Al 1.48 -3.16 3.98; Rh -3.00 1.56 4.08; Rh 3.00 1.56 4.08; Rh 3.00 1.56 -4.08; Al 1.48 -3.17 -3.98; Al -1.48 -3.17 -3.98; Rh -3.00 1.56 -4.08; Rh -2.98 -4.08 2.09; Rh 2.98 -4.08 -2.09; Rh 2.98 -4.08 2.09; Rh -2.98 -4.08 -2.09; Al 4.47 4.39 0.00; Rh 0.00 -2.22 5.88; Rh 0.00 -2.22 -5.89; Al -4.47 3.44 3.06; Al 4.47 3.44 -3.06; Al 1.49 2.49 5.91; Al -1.49 2.49 5.91; Al 1.49 2.49 -5.92; Al -1.49 2.49 -5.92; Rh 0.00 4.38 4.98; Rh 0.00 4.38 -4.98; Al -4.47 -0.32 4.98; Al 4.47 -0.32 -4.98; Al -4.47 -3.18 3.98; Al 4.47 -3.19 -3.98; Rh 0.00 0.59 6.88; Rh 0.00 0.59 -6.88; Rh -2.98 -2.22 5.88; Rh 2.98 -2.22 5.88; Rh 2.98 -2.22 -5.88; Rh -2.98 -2.22 -5.88; Rh -2.98 4.38 4.97; Rh 2.98 4.38 4.97; Rh 2.98 4.38 -4.98; Rh -2.98 4.38 -4.98; Rh 2.98 0.59 6.88; Rh -2.98 0.59 6.88; Rh 2.98 0.59 -6.88; Rh -2.98 0.59 -6.88; Al 4.47 2.50 5.93; Al 4.47 2.49 -5.93; Al -1.49 -1.32 7.78; Al 1.49 -1.32 7.78; Al 1.49 -1.32 -7.78; Al -1.49 -1.32 -7.78; Al 1.49 -4.10 6.85; Al -1.49 -4.10 6.85; Al 1.49 -4.10 -6.86; Al -1.49 -4.10 -6.86; Rh 0.00 3.42 7.78; Rh 0.00 3.42 -7.78; Rh 2.98 3.42 7.78; Rh -2.98 3.42 7.78; Rh 2.98 3.42 -7.79; Rh -2.98 3.42 -7.79; Al -1.49 1.54 8.76; Al 1.49 1.54 8.76; Al 1.49 1.54 -8.76; Al -1.49 1.54 -8.76; Al 4.47 -1.32 7.78; Al 4.47 -1.32 -7.78; Al 4.47 -4.10 6.85; Al 4.47 -4.10 -6.86; Rh 0.00 -3.17 8.70; Rh 0.00 -3.17 -8.71; Rh 0.00 -0.41 9.67; Rh 0.00 -0.41 -9.67; Rh 2.98 -3.17 8.70; Rh -2.98 -3.17 8.70; Rh 2.98 -3.17 -8.71; Rh -2.98 -3.17 -8.71; Al 4.47 1.54 8.76; Al 4.47 1.54 -8.76; Rh 2.98 -0.42 9.67; Rh -2.98 -0.42 9.67; Rh 2.98 -0.42 -9.67; Rh -2.98 -0.42 -9.67; Al 1.49 4.35 9.67; Al -1.49 4.35 9.67; Al 1.49 4.35 -9.67; Al -1.49 4.35 -9.67; Rh 0.00 2.44 10.65; Rh 0.00 2.44 -10.65; Al 1.49 -2.28 10.77; Al -1.49 -2.28 10.77; Al 1.49 -2.28 -10.78; Al -1.49 -2.28 -10.78; Rh 2.98 2.44 10.65; Rh -2.98 2.44 10.64; Rh 2.98 2.44 -10.65; Rh -2.98 2.44 -10.65; Al 4.47 4.35 9.67; Al 4.47 4.35 -9.67; Al 1.49 0.55 11.41; Al -1.49 0.55 11.41; Al 1.49 0.55 -11.41; Al -1.49 0.55 -11.41; Al 4.47 -2.28 10.77; Al 4.47 -2.28 -10.78; Rh 0.00 -4.19 11.42; Rh 0.00 -4.19 -11.42; Al 4.47 0.55 11.41; Al 4.47 0.55 -11.41; Rh 2.98 -4.19 11.42; Rh -2.98 -4.19 11.42; Rh 2.98 -4.19 -11.42; Rh -2.98 -4.19 -11.42; Rh 0.00 -1.16 12.71; Rh 2.98 -1.16 12.71; Rh -2.98 -1.16 12.71; Al 1.49 3.40 12.71; Al -1.49 3.40 12.71; Al 4.47 3.40 12.71"}, "run_times": ["relaxations with the learned potential PET-MAD, which propose the guest's sites, 3 runs (128 to 156 atoms): 63 to 142 s each on 16 vCPUs (AMD EPYC, Intel Xeon).", "r²SCAN relaxation, 9 runs (128 to 156 atoms): 104 to 875 s each on 8 vCPUs (AMD EPYC, AMD EPYC 9755, Intel Xeon).", "r²SCAN single point, with a search for lower electronic states, in the DFT code (128 atoms): 32 s on one H100.", "r²SCAN single point, with a search for lower electronic states, in the DFT code, 7 runs (128 to 156 atoms): 980 to 2,372 s each on 16 vCPUs (AMD EPYC 9755, Intel Xeon).", "PBEsol stresses of the perfect crystal, for its lattice, in the DFT code (2 atoms): 10 s on 16 vCPUs (AMD EPYC).", "PBEsol single point, with a search for lower electronic states, in the DFT code, 3 runs (128 to 156 atoms): 280 to 702 s each on 16 vCPUs (AMD EPYC, Intel Xeon).", "PBEsol single point, with a search for lower electronic states, in the DFT code (128 atoms): 21 s on one H100.", "RPBE stresses of the perfect crystal, for its lattice, in the DFT code (2 atoms): 8 s on 16 vCPUs (AMD EPYC).", "RPBE single point, with a search for lower electronic states, in the DFT code, 3 runs (128 to 156 atoms): 195 to 547 s each on 16 vCPUs (Intel Xeon).", "RPBE single point, with a search for lower electronic states, in the DFT code, 3 runs (128 to 156 atoms): 17 to 36 s each on one H200.", "PBEsol single point, with a search for lower electronic states, in the DFT code, 2 runs (156 atoms): 23 to 37 s each on one H200.", "r²SCAN relaxation (156 atoms): 18 s on one H200.", "r²SCAN relaxation, 4 runs (156 atoms): 363 to 721 s each on 16 vCPUs (Intel Xeon).", "r²SCAN single point, with a search for lower electronic states, in the DFT code (156 atoms): 58 s on one H200."]}